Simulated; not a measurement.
{"formula": "Y2Al3Ge2", "space_group": "C2/m", "property": "relaxed structure and formation energy", "method": {"name": "r²SCAN", "program": "dft", "known_error": "On alloys and other crystals with few anions or none in our tests, it missed measured formation enthalpies by 0.05 eV per atom and volumes by 1.5% on average. Its competing phases and elements may have used any of our builds. Put on one zero, their energies agreed within 0.13 meV per atom in nine of ten, but about one magnetic run in fifty ended in another state."}, "notes": ["A learned potential took the relaxation's first steps, and DFT finished it. No distortion of lower symmetry was looked for, except any that an order of spins or orbitals brings, so the crystal may be unstable against one.", "The hull is built from a list of measured and predicted phases of these elements, in the same method. Most of those were relaxed by a learned potential and then loosely by DFT, which in a few left the potential's cell as it was.", "In our tests the cohesive energies of 22 transition metals missed by 0.4 eV per atom on average, and a compound carries its elements' errors in proportion.", "The states at the Fermi level are averaged over about 0.1 eV.", "A label such as Al1 counts that element's sites, in the structure's order.", "The formation energy is relative to hcp Y (ferromagnetic in r²SCAN, unlike the real metal; the moments lower that metal by about 40 meV per Y atom), fcc Al and diamond Ge.", "Our list of phases has no other structure of this formula, so none was compared."], "structure": {"cell": {"a": 10.268, "b": 4.056, "c": 6.75, "beta": 100.3}, "sites": [["Y", "4i", 0.3829, 0, 0.6834], ["Al", "2a", 0, 0, 0], ["Al", "4i", 0.3042, 0, 0.124], ["Ge", "4i", 0.0989, 0, 0.6421]], "relaxed_in": "r²SCAN", "before_relaxation": {"source": "a calculated one from the Alexandria database", "space_group": "C2/m", "cell": {"a": 10.321, "b": 4.081, "c": 6.775, "beta": 100.26}, "sites": [["Y", "4i", 0.3836, 0, 0.6842], ["Al", "2a", 0, 0, 0], ["Al", "4i", 0.3027, 0, 0.1249], ["Ge", "4i", 0.1, 0, 0.6415]]}}, "values": {"formation_energy_eV_per_atom": -0.583, "energy_above_hull_meV_per_atom": 37, "cohesive_energy_eV_per_atom": 4.41, "band_gap_eV": 0.0, "states_at_fermi_level_per_eV_per_atom": 0.3, "unenhanced_sommerfeld_coefficient_mJ_per_K2_per_mol_of_atoms": 0.7, "density_g_per_cm3": 4.85, "volume_Å3_per_atom": 19.75, "magnetic_order": "none", "dimensions_of_bonding": 3, "is_polar": false, "nearest_neighbours_Å": {"Ge–Ge": 2.53, "Al–Ge": 2.65, "Y–Ge": 2.88}, "neighbours": {"Y": "5 Ge (1 at 2.88, 2 at 3.02 and 2 at 3.06 Å) and 6 Al (2 at 3.03, 3 at 3.22 and 1 at 3.24 Å)", "Al1": "2 Ge at 2.78 Å, 4 Y at 3.03 Å and 6 Al (4 at 3.08 and 2 at 3.09 Å)", "Al2": "2 Ge at 2.65 Å, 5 Al (2 at 2.74, 2 at 3.08 and 1 at 3.09 Å) and 4 Y (3 at 3.22 and 1 at 3.24 Å)", "Ge": "1 Ge at 2.53 Å, 3 Al (2 at 2.65 and 1 at 2.78 Å) and 5 Y (1 at 2.88, 2 at 3.02 and 2 at 3.06 Å)"}, "shortest_distances_of_other_pairs_Å": {"Y–Y": 3.75}, "lowest_mixture_of_other_formulas": [{"formula": "YAlGe", "space_group": "Cmcm", "share_of_atoms": 0.857, "formation_energy_eV_per_atom": -0.724, "structure_is_from": "the Materials Project"}, {"formula": "Al", "share_of_atoms": 0.143}], "energy_above_that_mixture_meV_per_atom": 37}, "notes_on_the_results": {"notes": ["The relaxed crystal is itself among the listed phases, one built by analogy with a form of Y₂Al₃Si₂.", "No moments survive from a start with parallel spins."]}, "run_times": {"relaxation_and_ground_state": ["The learned potential PET-MAD, first guess at the structure, which DFT may not use (7 atoms): 10 s on 4 vCPUs (Intel Xeon).", "r²SCAN single point, 3 runs (7 atoms): from 9 s (288 k-points, light settings) to 18 s (288 k-points, spin-polarised, light settings) on 4 vCPUs (AMD EPYC), summing to 38 s.", "r²SCAN single point (7 atoms, 750 k-points): 10 s on 16 vCPUs (AMD EPYC).", "r²SCAN relaxation, 2 runs (7 atoms): 10 s (288 k-points, 6 steps) and 17 s (750 k-points, 4 steps) on 16 vCPUs (AMD EPYC).", "r²SCAN single point with band energies (7 atoms, 360 k-points, bands at 432 k-points): 9 s on 16 vCPUs (AMD EPYC).", "Together these used 15 vCPU-minutes."]}}